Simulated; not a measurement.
{"material": "amorphous As₂₈S₅₁Se₂₁", "family": "infrared chalcogenide glasses", "design": {"base": "S", "second": "Se", "second_percent": 21, "third": "As", "third_percent": 28, "fourth": null, "fourth_percent": 0}, "nominal_atomic_percent": {"As": 28.0, "S": 51.0, "Se": 21.0}, "method": "One cell of this glass, which learned potentials quenched from the melt and DFT then relaxed. One cell's values scatter about the glass's. The melts were cooled under a load, which was chosen to bring six trial glasses near their measured densities. So fast a quench leaves more disorder than a real glass has, and the composition may really crystallise or unmix. VASP then calculated the cells in r²SCAN+rVV10 at one k-point, without spin. A cell counts as relaxed if no force is over 0.15 eV/Å. A learned potential proposes how the ions follow a strain or a field, and directions in which it slides are pinned. That can leave one cell's modulus a fifth too high. The moduli are Voigt's averages, an upper bound. Neighbours are counted within 0.4 Å of the sum of their covalent radii but not across four-membered rings, and their means are over the atoms. The mean bond length averages each kind of bond's median. The formation energy is from the elements' crystals and molecules, whose runs had their own cutoff and k-meshes, with no correction. The electrons' responses are plain r²SCAN's. The spectrum is of independent electrons on a finer mesh, with the empty bands raised by HSE06's shift. Tauc's line is fitted where α is 100,000 to 400,000 per cm. The index is at 1550 nm, from that spectrum alone. The index leaves out the defects' absorption, below the Tauc gap or under 0.25 eV in r²SCAN. A nearly gapless cell's index can be a fifth from the others'.", "check_against_measurements": {"summary": "Against measurements on chalcogenide films and glasses, this method's mean error, and its root-mean-square error in a change, were: density 3% low and 4% (32 cases, and 1 with no value); Young's modulus 14% low and 20% (32 cases); index 7% high and 11% (18 cases); dielectric constant κ 4% high and 24% (8 cases, and 2 with no value); Tauc gap 22% low and 29% (27 cases). Over amorphous materials of all sorts, they were 1% high and 2% for 50 bond lengths, and 1% high and 13% for 53 coordination numbers. Between like materials the Tauc gap did no better than predicting no change. There were too few cases to judge dielectric constant κ. No formation energy or thermal conductivity was compared.", "properties": {"density": {"bar": "met", "least_change_taken_as_resolved": "10%"}, "Young's modulus": {"bar": "missed, with an error in a change of 20%, against a bar of 13% and 44% for predicting no change", "least_change_taken_as_resolved": "22%"}, "refractive index": {"bar": "missed, with an error in a change of 11%, against a bar of 3.5% and 22% for predicting no change", "least_change_taken_as_resolved": "13%"}, "mean bond length": {"bar": "missed, with an error in a change of 2.7% among films, against a bar of 2% and 22% for predicting no change", "least_change_taken_as_resolved": "4%"}, "mean coordination number": {"bar": "missed, with an error in a change of 13% (15% among films), against a bar of 10% and 69% for predicting no change", "least_change_taken_as_resolved": "17%"}}, "failed": {"Tauc gap, between like materials": "an error in a change of 29%, against a bar of 9% and 24% for predicting no change"}}, "atoms_in_the_cell": {"As": 28, "S": 51, "Se": 21}, "density_g_per_cm3": 3.247, "youngs_modulus_gpa": 13.498, "mean_coordination": 2.28, "mean_bond_length_angstrom": 2.277, "formation_energy_ev_per_atom": -0.005, "bulk_modulus_gpa": 10.406, "shear_modulus_gpa": 5.257, "failures": [], "structure_from_the_learned_potential": {"cubic_cell_side_angstrom": 14.007, "positions_angstrom": {"As": [[0.461, 12.835, 2.001], [12.203, 7.61, 7.56], [6.244, 10.116, 4.439], [13.707, 3.464, 10.56], [13.351, 8.419, 0.903], [0.533, 11.416, 4.988], [0.059, 1.006, 8.072], [1.601, 3.054, 1.574], [11.903, 10.629, 2.653], [10.321, 6.935, 1.944], [7.966, 1.676, 9.284], [2.529, 5.256, 9.32], [5.444, 13.338, 8.551], [13.111, 7.819, 4.489], [8.89, 3.944, 4.844], [6.649, 10.638, 10.865], [5.821, 6.844, 6.634], [5.531, 5.232, 13.476], [8.776, 7.823, 11.682], [12.656, 2.599, 0.346], [8.109, 13.61, 12.048], [1.584, 4.826, 6.225], [11.352, 11.522, 9.768], [9.388, 4.373, 0.229], [4.795, 1.315, 6.327], [4.802, 9.978, 7.574], [9.612, 4.51, 10.502], [11.42, 0.492, 11.789]], "S": [[7.606, 1.361, 1.632], [7.866, 5.899, 10.944], [1.111, 5.807, 2.96], [2.427, 9.994, 10.036], [12.582, 12.605, 11.302], [5.256, 7.935, 8.514], [0.357, 4.059, 13.945], [6.807, 4.932, 7.602], [7.617, 9.809, 6.241], [4.082, 12.524, 4.354], [10.963, 4.73, 1.826], [12.449, 2.098, 9.246], [0.504, 13.51, 4.156], [1.725, 9.297, 13.191], [6.764, 3.185, 4.668], [12.331, 10.8, 4.868], [13.3, 0.872, 13.039], [8.234, 11.366, 12.305], [8.436, 2.733, 11.257], [4.303, 9.373, 5.455], [6.624, 0.004, 6.721], [11.302, 7.919, 0.146], [13.083, 11.335, 8.309], [2.55, 10.172, 8.009], [3.495, 2.386, 12.699], [5.978, 8.573, 1.409], [3.105, 11.806, 10.81], [10.847, 0.757, 4.729], [6.155, 12.237, 1.476], [13.391, 5.579, 4.021], [9.765, 13.098, 5.275], [7.931, 7.786, 6.289], [6.612, 8.568, 11.742], [3.495, 13.829, 7.473], [13.045, 5.54, 9.834], [1.701, 3.132, 9.546], [8.718, 4.949, 6.933], [13.655, 2.24, 6.217], [4.501, 5.027, 10.369], [12.285, 5.374, 7.89], [6.296, 0.103, 0.656], [12.192, 12.642, 1.745], [3.868, 5.924, 12.133], [3.547, 4.774, 7.368], [5.39, 2.956, 13.226], [0.181, 8.007, 6.464], [8.471, 6.404, 0.749], [9.938, 13.823, 13.39], [13.735, 1.961, 2.276], [8.86, 13.664, 9.845], [9.723, 8.517, 9.707]], "Se": [[10.979, 7.338, 5.487], [1.143, 10.6, 2.769], [6.522, 3.133, 2.463], [13.776, 10.348, 13.45], [11.581, 9.288, 10.686], [6.85, 8.026, 3.366], [1.64, 2.574, 5.326], [5.657, 1.347, 9.899], [4.301, 0.716, 4.042], [4.08, 11.912, 2.253], [10.969, 4.893, 12.448], [8.553, 12.534, 3.571], [9.53, 10.492, 2.721], [10.065, 2.283, 6.139], [4.255, 5.476, 1.497], [2.6, 1.203, 0.31], [4.74, 11.37, 12.221], [3.919, 7.808, 1.35], [2.727, 6.071, 4.506], [12.653, 13.2, 7.183], [0.86, 7.229, 13.315]]}}, "structure_relaxed_by_dft": {"cubic_cell_side_angstrom": 14.023, "positions_angstrom": {"As": [[0.404, 12.901, 2.075], [12.191, 7.749, 7.269], [6.195, 10.109, 4.465], [13.602, 3.732, 10.599], [13.647, 8.374, 0.687], [0.477, 11.419, 5.039], [13.837, 1.343, 8.008], [1.594, 2.94, 1.622], [12.02, 10.588, 2.618], [10.642, 6.979, 1.672], [7.589, 1.821, 9.156], [2.583, 5.335, 9.478], [5.194, 13.275, 8.571], [13.11, 7.765, 4.217], [8.979, 3.618, 4.935], [6.865, 11.042, 10.959], [5.89, 6.805, 6.636], [5.738, 5.036, 13.548], [8.939, 8.037, 11.533], [12.728, 2.46, 0.245], [8.068, 0.093, 12.057], [1.623, 4.881, 6.254], [11.532, 11.52, 10.091], [9.302, 4.455, 0.169], [4.514, 1.229, 6.347], [4.708, 9.868, 7.615], [9.391, 4.651, 10.355], [11.55, 0.127, 11.818]], "S": [[7.559, 1.195, 1.651], [7.813, 6.217, 10.839], [1.36, 5.824, 2.891], [2.611, 9.719, 10.185], [11.758, 11.933, 12.293], [5.42, 7.906, 8.549], [0.409, 3.953, 13.966], [6.829, 4.833, 7.52], [7.584, 9.753, 6.26], [3.965, 12.484, 4.348], [11.014, 4.724, 1.654], [12.274, 2.401, 9.311], [0.342, 13.541, 4.253], [2.195, 9.164, 13.366], [6.866, 2.827, 4.768], [12.276, 10.881, 4.862], [13.45, 0.8, 12.897], [8.244, 11.885, 12.525], [7.876, 3.106, 11.017], [4.253, 9.322, 5.473], [6.377, 13.964, 6.748], [11.695, 7.741, 13.822], [13.57, 12.154, 9.283], [2.468, 9.84, 8.167], [3.388, 2.469, 12.747], [5.971, 8.574, 1.374], [3.116, 11.682, 10.792], [10.874, 0.397, 5.192], [6.063, 12.169, 1.508], [13.589, 5.568, 3.812], [9.468, 12.925, 5.451], [7.993, 7.757, 6.238], [6.851, 8.963, 11.816], [3.25, 13.694, 7.463], [12.97, 5.822, 9.854], [1.566, 3.292, 9.551], [8.765, 4.857, 6.925], [13.409, 2.41, 6.054], [4.578, 4.88, 10.44], [12.262, 5.584, 7.913], [6.153, 0.032, 0.716], [12.175, 12.629, 1.71], [4.356, 6.124, 12.086], [3.551, 4.84, 7.474], [5.36, 2.833, 13.136], [0.178, 8.073, 6.176], [8.654, 6.597, 0.64], [9.925, 0.724, 13.265], [13.699, 1.873, 2.26], [8.708, 13.962, 9.865], [9.846, 8.652, 9.508]], "Se": [[11.032, 7.088, 5.245], [1.083, 10.63, 2.817], [6.6, 2.983, 2.584], [0.22, 10.275, 13.238], [11.826, 9.148, 10.378], [6.854, 8.068, 3.332], [1.483, 2.612, 5.369], [5.33, 1.341, 9.862], [4.092, 0.667, 4.044], [3.98, 11.809, 2.26], [10.803, 4.777, 12.306], [8.748, 12.465, 3.436], [9.631, 10.359, 2.855], [10.022, 2.022, 6.428], [4.467, 5.316, 1.55], [2.567, 1.127, 0.259], [4.78, 11.546, 12.208], [3.977, 7.62, 1.281], [2.92, 5.961, 4.551], [12.726, 13.229, 7.516], [1.23, 7.131, 13.301]]}}, "run_times": ["melt and quench on a learned NEP in LAMMPS, and an anneal on PET-MAD-S 1.6, 6 runs (100 atoms): 745 to 1,797 s each on 4 vCPUs (AMD EPYC, Intel Xeon).", "r²SCAN+rVV10 relaxation in VASP, 6 runs (100 atoms): 344 to 1,514 s each on 16 vCPUs (AMD EPYC, Intel Xeon).", "r²SCAN response to a field in VASP, 4 runs (100 atoms): 1,108 to 1,727 s each on 16 vCPUs (AMD EPYC, Intel Xeon).", "r²SCAN+rVV10 force constants in VASP, 4 runs (100 atoms): 420 to 669 s each on 16 vCPUs (AMD EPYC, Intel Xeon).", "r²SCAN+rVV10 elastic constants in VASP, 6 runs (100 atoms): 699 to 1,729 s each on 16 vCPUs (AMD EPYC, Intel Xeon).", "HSE06 levels in VASP, 4 runs (100 atoms): 163 to 240 s each on 16 vCPUs (AMD EPYC, Intel Xeon).", "r²SCAN optical spectrum in VASP, 4 runs (100 atoms): 508 to 1,405 s each on 16 vCPUs (AMD EPYC, Intel Xeon)."]}